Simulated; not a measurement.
{"formula": "K2Mn(SO4)2·4H2O", "space_group": "P-1", "property": "relaxed structure and formation energy", "method": {"name": "r²SCAN+U (U = 1.7 eV on Mn)", "program": "dft", "known_error": "On oxides and halides with a U in our tests, it missed measured formation enthalpies by 0.03 eV per atom and volumes by 1% on average. Its competing phases and elements may have used any of our builds. Put on one zero, their energies agreed within 0.13 meV per atom in nine of ten, but about one magnetic run in fifty ended in another state."}, "notes": ["The hull is built from a list of measured and predicted phases of these elements, in the same method. Most of those were relaxed by a learned potential and then loosely by DFT, which in a few left the potential's cell as it was.", "The energies of the metals with a U, and of O₂, F₂ and Cl₂, each have a shift that is fitted to measured formation enthalpies.", "The formation energy leaves out zero-point energy, which matters with so much hydrogen.", "A label such as K1 counts that element's sites, in the structure's order.", "The formation energy is relative to bcc K, Mn's fitted energy, H₂ molecules, orthorhombic S₈ and O₂'s fitted energy.", "In our tests on oxides of divalent Mn or Ni, the gap in r²SCAN with a U was mostly too narrow, by up to 1.8 eV.", "r²SCAN+U can choose the wrong magnetic order, or give one to a crystal that really has none."], "caution": "Some of these results are doubtful; see the notes after them.", "structure": {"cell": {"a": 7.686, "b": 7.691, "c": 9.876, "alpha": 85.13, "beta": 86.99, "gamma": 77.15}, "sites": [["K", "2i", 0.0803, 0.5849, 0.7665], ["K", "2i", 0.3976, 0.9415, 0.269], ["Mn", "1a", 0, 0, 0], ["Mn", "1h", 0.5, 0.5, 0.5], ["H", "2i", 0.0579, 0.7712, 0.2332], ["H", "2i", 0.1456, 0.7133, 0.4596], ["H", "2i", 0.1739, 0.6771, 0.1151], ["H", "2i", 0.2171, 0.9455, 0.7667], ["H", "2i", 0.2504, 0.8312, 0.5374], ["H", "2i", 0.3217, 0.8342, 0.8869], ["H", "2i", 0.4559, 0.4278, 0.785], ["H", "2i", 0.462, 0.4017, 0.2234], ["S", "2i", 0.2068, 0.2053, 0.5446], ["S", "2i", 0.2918, 0.291, 0.0234], ["O", "2i", 0.0435, 0.2966, 0.6204], ["O", "2i", 0.1316, 0.7943, 0.152], ["O", "2i", 0.1671, 0.1982, 0.4023], ["O", "2i", 0.1725, 0.1669, 0.0675], ["O", "2i", 0.1962, 0.4764, 0.0429], ["O", "2i", 0.2003, 0.877, 0.8537], ["O", "2i", 0.2598, 0.7155, 0.4991], ["O", "2i", 0.27, 0.0205, 0.6089], ["O", "2i", 0.3468, 0.2736, 0.8787], ["O", "2i", 0.3503, 0.3027, 0.558], ["O", "2i", 0.4505, 0.2422, 0.1105], ["O", "2i", 0.4925, 0.4905, 0.2783]], "relaxed_in": "r²SCAN+U (U = 1.7 eV on Mn)", "before_relaxation": {"source": "a calculated one from the Materials Project", "space_group": "P1", "cell": {"a": 7.79, "b": 7.793, "c": 10.057, "alpha": 86.1, "beta": 86.03, "gamma": 77.72}, "sites": [["K", "1a", 0, 0, 0], ["K", "1a", 0.1297, 0.1938, 0.4929], ["K", "1a", 0.4707, 0.5283, 0.999], ["K", "1a", 0.6573, 0.665, 0.5001], ["Mn", "1a", 0.0619, 0.5961, 0.7476], ["Mn", "1a", 0.5641, 0.0961, 0.2476], ["H", "1a", 0.0121, 0.8185, 0.5161], ["H", "1a", 0.1161, 0.3725, 0.9805], ["H", "1a", 0.2204, 0.3283, 0.21], ["H", "1a", 0.2326, 0.2722, 0.8635], ["H", "1a", 0.286, 0.5441, 0.5162], ["H", "1a", 0.3331, 0.4401, 0.2869], ["H", "1a", 0.385, 0.4304, 0.6346], ["H", "1a", 0.4778, 0.0415, 0.9733], ["H", "1a", 0.4997, 0.0406, 0.5306], ["H", "1a", 0.6265, 0.1523, 0.9657], ["H", "1a", 0.637, 0.1642, 0.5221], ["H", "1a", 0.7422, 0.7596, 0.8601], ["H", "1a", 0.7947, 0.7537, 0.21], ["H", "1a", 0.8408, 0.6503, 0.9807], ["H", "1a", 0.8978, 0.9171, 0.6337], ["H", "1a", 0.9074, 0.8653, 0.2871], ["S", "1a", 0.2693, 0.8013, 0.2935], ["S", "1a", 0.3599, 0.881, 0.7715], ["S", "1a", 0.7746, 0.3011, 0.7195], ["S", "1a", 0.8583, 0.3923, 0.2027], ["O", "1a", 0.0332, 0.3155, 0.1337], ["O", "1a", 0.0946, 0.8782, 0.362], ["O", "1a", 0.1868, 0.3916, 0.8961], ["O", "1a", 0.2281, 0.7696, 0.8134], ["O", "1a", 0.2468, 0.7772, 0.1523], ["O", "1a", 0.266, 0.4737, 0.6002], ["O", "1a", 0.3141, 0.0425, 0.8501], ["O", "1a", 0.3361, 0.3252, 0.2477], ["O", "1a", 0.3458, 0.6274, 0.3631], ["O", "1a", 0.3548, 0.9285, 0.6254], ["O", "1a", 0.3902, 0.9228, 0.3081], ["O", "1a", 0.538, 0.78, 0.8028], ["O", "1a", 0.5593, 0.0833, 0.0283], ["O", "1a", 0.572, 0.1036, 0.4675], ["O", "1a", 0.6002, 0.3785, 0.6659], ["O", "1a", 0.7376, 0.2707, 0.188], ["O", "1a", 0.7587, 0.2722, 0.8675], ["O", "1a", 0.7817, 0.5661, 0.1333], ["O", "1a", 0.7921, 0.8687, 0.2486], ["O", "1a", 0.8491, 0.1325, 0.6552], ["O", "1a", 0.8607, 0.7208, 0.8966], ["O", "1a", 0.8814, 0.4161, 0.3437], ["O", "1a", 0.8959, 0.4248, 0.6817], ["O", "1a", 0.94, 0.7977, 0.5992]]}}, "values": {"formation_energy_eV_per_atom": -1.575, "energy_above_hull_meV_per_atom": 1, "band_gap_eV": 4.6, "gap_is_direct": true, "least_direct_gap_eV": 4.6, "density_g_per_cm3": 2.33, "volume_Å3_per_atom": 11.33, "magnetic_order": "ferromagnetic", "kind_of_order_is_decided_in_this_method": false, "net_moment_μB_per_formula_unit": 5.0, "dimensions_of_bonding": 3, "is_polar": false, "nearest_neighbours_Å": {"H–O": 0.98, "S–O": 1.46, "Mn–O": 2.13, "K–O": 2.72}, "neighbours": {"K1": "9 O at 2.76 to 3.22 Å [1 more O at 3.40 Å]", "K2": "8 O at 2.72 to 3.03 Å [1 more O at 3.38 Å]", "Mn1 and Mn2": "6 O at 2.13 to 2.20 Å [MnO₆ octahedron, angles 82 to 98°]", "H1, H2, H3, H4, H5, H6 and H8": "1 O at 0.98 to 0.99 Å, facing 1 O at 1.68 to 1.75 Å (O–H···O 161 to 175°)", "H7": "1 O at 0.98 Å, facing 1 O at 1.77 Å (O–H···O 172°)", "S1 and S2": "4 O at 1.46 to 1.49 Å", "O1, O8 and O11": "1 S at 1.49 Å and 1 K at 2.78 to 2.96 Å", "O2 and O6": "2 H at 0.98 to 0.99 Å (104 to 105° apart), 1 Mn at 2.17 to 2.20 Å and 1 K at 2.82 to 2.88 Å", "O3, O5 and O9": "1 S at 1.46 to 1.48 Å and 2 K at 2.72 to 2.96 Å", "O4": "1 S at 1.49 Å, 1 Mn at 2.20 Å (S–O–Mn 146°) and 2 K at 2.90 and 2.94 Å", "O7": "2 H at 0.98 Å (109° apart), 1 Mn at 2.19 Å and 2 K at 3.03 and 3.11 Å", "O10": "1 S at 1.48 Å, 1 Mn at 2.13 Å (S–O–Mn 155°) and 1 K at 2.90 Å", "O12": "2 H at 0.98 Å (106° apart), 1 Mn at 2.20 Å and 1 K at 3.22 Å"}, "shortest_distances_of_other_pairs_Å": {"K–S": 3.45, "K–Mn": 3.88}, "lowest_mixture_of_other_formulas": [{"formula": "K2Mn(SO4)2·2H2O", "space_group": "P-1", "share_of_atoms": 0.76, "formation_energy_eV_per_atom": -1.728, "structure_is_from": "the Materials Project"}, {"formula": "H2O", "space_group": "Cmc2_1", "share_of_atoms": 0.24, "formation_energy_eV_per_atom": -1.094, "structure_is_from": "the Materials Project"}], "energy_above_that_mixture_meV_per_atom": 1}, "measured": ["Measured on K2Mn(SO4)2(H2O)4 (C2/m): density 2.234 g/cm³ (single crystal, 293 K).", "Measured on K2Mn(SO4)2(H2O)4 (C2/m): formation enthalpy -884 kcal/mol (298 K).", "Measured on K2MnH8S2O12 (C2/c): volume 11.36 Å³/atom (diffraction)."], "notes_on_the_results": {"notes": ["DFT reaches this structure both by itself and after a learned potential has taken the relaxation's first steps. No distortion of lower symmetry was looked for, except any that an order of spins or orbitals brings, so the crystal may be unstable against one.", "Another state ties with parallel spins, which are shown by convention.", "The lowest orders that were compared lie within 1 meV per magnetic atom of each other, so in this method the crystal would order only below about 10 K, if at all, unless other pairs of spins couple more strongly.", "The crystal's relaxation began in space group P1 with 50 atoms in the primitive cell, and ended within 0.03 Å of the higher symmetry of space group P-1.", "Through its 6 O, each Mn shares corners with 2 S. Through its 4 O, each S shares a corner with 1 Mn. That count leaves out K.", "Another structure of this formula, one from the Materials Project in space group P2_1/c, lies 1 meV per atom below the crystal, which counts as a tie, and has nearly the same volume.", "The magnetic order is undecided, since the lowest states are too close to rank with confidence.", "The gap depends on the order: in r²SCAN+U and on the same k-points, another state, with opposed spins and no net moment, has a gap that is 0.11 eV wider.", "Occupations of the d shells' natural orbitals, out of 1 for each spin, with U = 1.7 eV on Mn: Mn1, majority 1.00 × 3, 0.99 × 2 and minority 0.08, 0.07, 0.02 × 2, 0.01; Mn2, majority 1.00 × 3, 0.99 × 2 and minority 0.08, 0.07, 0.03, 0.02 × 2.", "The band gap is direct, at Γ. Both edges of the gap belong to the majority spin."]}, "run_times": {"relaxation_and_ground_state": ["The learned potential PET-OMat, first guess at the structure, which DFT may not use (50 atoms): 34 s on 4 vCPUs (Intel Xeon).", "r²SCAN+U single point, 15 runs (spin-polarised): from 12 s to 39 s (both of those: 100 atoms, 6 k-points, light settings) on 16 vCPUs, summing to 6.0 min.", "r²SCAN+U relaxation, 8 runs (spin-polarised): from 55 s (50 atoms, 18 k-points, 9 steps) to 4.3 min (50 atoms, 96 k-points, 2 steps) on 16 vCPUs, summing to 19 min.", "r²SCAN+U single point with band energies, 2 runs (50 atoms, 96 k-points, spin-polarised): 4.0 min (bands at 7 k-points) and 5.8 min (bands at 89 k-points) on 16 vCPUs (Intel Xeon).", "Together these used 9.4 vCPU-hours."]}}